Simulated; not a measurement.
{"property": "charge levels of a point defect", "host": "germanium", "formula": "Ge", "space_group": "Fd-3m", "defect": "Si on a site of Ge", "symbol": "Si_Ge", "method": "The defects' values and the gaps are calculated by DFT, and not measured. The main ones are the hybrid HSE06's, with r²SCAN's beside them where those were obtained. The program is the DFT code, a plane-wave PAW code, at 420 eV, with one mean-value k-point in each supercell. In every functional the cell is held at r²SCAN's lattice, and the host's sites and the distances between them are r²SCAN's. At each charge r²SCAN relaxed many starts in the small cell (sites, bonds made or broken, spins and random moves), and the best of those in the main cell. HSE06 then relaxed the best few at the charges that might be stable, with further starts where a carrier might settle on one atom. In the main cell the lowest states' energies add r²SCAN's change from that k-point to a 2×2×2 mesh. Charged cells have Kumagai and Oba's correction (Phys. Rev. B 89, 195205), by our own code, with the static permittivity. Band edges are the perfect crystal's in the same functional, a hybrid's from a coarse mesh plus r²SCAN's change to a fine one, and they aren't shifted to the measured gap. As a check of the size, r²SCAN's lowest structures were relaxed again in the large cell. There is no spin–orbit coupling, dispersion term or vibrational energy. Each run's spin is collinear and fixed. Open shells with no net spin were tried only on dangling bonds in a covalent crystal, or where some moments had turned over by themselves. Holes on separate anions were mostly tried only with parallel spins, so their net spin is undecided.", "known_error": "Against 60 measured levels of pairs, most of them in Si and none a deep one in an oxide, this method's HSE06 missed by 0.09 eV on average and by at most 0.42, so close levels or spins may be in the wrong order, and 14 of the 60 came out metastable or at or beyond a band's edge. Against 18 measured binding energies HSE06 missed by 0.21 eV on average and by at most 0.74, nearly always binding too strongly. Other functionals' values weren't checked against measurements. Levels in wide-gap oxides and nitrides are probably less sure, since they move with the share of exact exchange. The large cell moved about 95% of r²SCAN's levels and bindings by 0.09 eV or less, though it tends to move a layered host's further. Searching 61 defects again, with three times the random moves, found a lower state in HSE06 for 5 of them, by 0.2 to 0.5 eV, and at 7 of 183 stable charges.", "definitions": "Each charge has the lowest sites, shape and spin that were found for it, so a level may join states on unlike sites. Levels are thermodynamic. Stable charges, structures and unlabelled values are HSE06's. A level at or just beyond an edge is of a localised state, and may lie inside the real gap, above all where HSE06's is too narrow. Another functional's values are for the same charges, from its own valence band, and may lie outside its own gap. They're left out where no such state was obtained in it, or its lowest isn't counted. A state isn't counted if a carrier has over 30% of its weight spread on the far half of the atoms, so shallow, hydrogen-like levels are missing, and such a donor or acceptor shows as charged across the gap. Nor is one in which the host breaks down at an extreme charge, by joining its anions with more holes than the parts bring or by further atoms leaving their sites, though most that have a milder charge's shape do count, as do most pairs with v_O at +2. Such states weren't searched in full. A state's energy is its cell's less the perfect cell's, with its electrons exchanged at the valence band's top and no reservoir for its atoms. Its nearest atoms are in Å from its middle. An atom's moment is the spin in its share of the cell, which can be a neighbour's dangling bond's. A small v is a vacancy.", "notes_with_values_in_HSE06_unless_they_name_another_method": [], "band_gap_eV": {"HSE06": 0.75, "r2SCAN": 0.35}, "stable_charges_in_HSE06": [0], "charge_transition_levels": [], "states": [{"method": "HSE06, with r²SCAN's change to the finer mesh in its energy", "charge": 0, "stable_for_fermi_levels_eV": [0.0, 0.75], "net_spin_μB": 0, "structure": "One Si lies on a 4-fold site of Ge, with 4 Ge at 2.41 to 2.42 Å.", "energy_eV": {"HSE06": 3659.605}, "of_which_Kumagai_Oba_correction_eV": 0, "nearest_atoms": ["Si 0.00 0.00 0.00", "Ge -1.40 1.39 -1.39", "Ge 1.39 1.39 1.40", "Ge 1.39 -1.40 -1.39", "Ge -1.40 -1.40 1.40"]}], "search": {"charges_tried": [-2, -1, 0, 1, 2], "r2SCAN_relaxations_in_the_small_cell": 169, "r2SCAN_relaxations_in_the_main_cell": 5, "HSE06_relaxations": 1}, "host_crystal": {"lattice": "relaxed in r²SCAN", "primitive_cell_Å": ["0.0000 2.8377 -2.8377", "-2.8373 -2.8377 0.0000", "0.0000 2.8377 2.8377"], "atoms_Å": ["Ge -2.1280 0.7094 -2.1283", "Ge -0.7093 2.1283 2.1283"], "static_permittivity_in_r2SCAN_xx_yy_zz": [17.6, 17.6, 17.6], "supercells": {"small": {"atoms": 64, "nearest_image_Å": 11.3}, "main": {"atoms": 216, "nearest_image_Å": 17.0, "matrix": [[3, 6, 3], [3, 0, 3], [3, 0, -3]], "k_point": [0.23, -0.23, -0.25]}, "large": {"atoms": 440, "nearest_image_Å": 23.7}}}, "run_times": ["search of many r²SCAN relaxations, four at a time, in the small cell, 5 runs (64 atoms): 524 to 1,166 s each on 16 vCPUs (AMD EPYC).", "r²SCAN relaxation, in the main cell: 79 s on 32 vCPUs (AMD EPYC).", "r²SCAN relaxation, in the main cell, 5 runs: 6 to 9 s each on one H100.", "HSE06 band edges, in the primitive cell (2 atoms): 10 s on 32 vCPUs (AMD EPYC).", "r²SCAN band edges, in the primitive cell, 2 runs (2 atoms): 6 to 20 s each on 32 vCPUs (AMD EPYC).", "HSE06 relaxation, in the main cell, 2 runs: 16 to 19 s each on one H100.", "r²SCAN single point, in the main cell on 2×2×2 k-points: 239 s on 32 vCPUs (AMD EPYC).", "r²SCAN single point, in the main cell on 2×2×2 k-points, 2 runs: 11 s each on one H100.", "r²SCAN single point, in the main cell: 5 s on one H100.", "r²SCAN relaxation, in the large cell, 2 runs: 14 to 16 s each on one H100."]}